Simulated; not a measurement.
{"series": "The ions of TaClₙ(OH), in the gas", "what_changes": "the number of Cl ligands, n", "about": "These values are gathered from the members' own records, and the series may have further members that aren't given here. A pair of members is compared in the methods that have both. The methods disagree on it if two put it in opposite orders, each by more than any stated margin, and it's otherwise too close to tell if one is within that margin. Signs are counted likewise. A percentage is null where the mean size is within the margin. Agreement between methods doesn't show that they're right.", "quantities": [{"quantity": "the vertical ionisation energy, in eV", "methods_and_checks": ["Single points in PySCF, in a triple-zeta basis with diffuse functions (quadruple zeta for CCSD(T)), on ωB97X-D3(BJ) structures, with a shared spin–orbit shift and, unless the value is vertical, zero-point energy. A member may never have been made. The check that follows covers only the members that are marked as within it. On 24 measured vertical ionisation energies of transition metals' compounds (d⁰ and d¹⁰ halides and oxides, metallocenes and two carbonyls), ωB97M-V is off by a mean of 0.22 eV (2.3%), which passes the limit of 5% that was set beforehand, as do its trends."], "members": [{"member": "Ta(OH)", "note": "In the reference determinant of CCSD(T), Ta(OH) is a mixture of spins (⟨S²⟩ is 2.20, against 2.00 for a pure triplet), which makes CCSD(T) and B2GP-PLYP-D3(BJ) less sure.", "ωB97M-V": 6.98, "PBE0-D3(BJ)": 6.71, "r²SCAN-D4": 6.59, "B2GP-PLYP-D3(BJ)": 6.81, "CCSD(T)": 6.97}, {"member": "TaCl(OH)", "note": "The methods disagree on the spin of TaCl(OH): the doublet is lower in ωB97M-V, by up to 0.12 eV. The relaxed TaCl(OH) is taken as the quartet in every method.", "ωB97M-V": 7.54, "PBE0-D3(BJ)": 7.63, "r²SCAN-D4": 7.58, "B2GP-PLYP-D3(BJ)": 7.47, "CCSD(T)": 7.55}, {"member": "TaCl2(OH)", "note": "The triplet of TaCl2(OH) lies too close to its singlet to be sure of its spin. In ωB97M-V, TaCl2(OH) is a mixture of spins (⟨S²⟩ is 0.32, against 0.00 for a pure singlet), and no energy is corrected for that.", "ωB97M-V": 7.37, "PBE0-D3(BJ)": 7.21, "r²SCAN-D4": 7.16, "B2GP-PLYP-D3(BJ)": 7.18, "CCSD(T)": 7.26}, {"member": "TaCl3(OH)", "ωB97M-V": 7.58, "PBE0-D3(BJ)": 7.47, "r²SCAN-D4": 7.35, "B2GP-PLYP-D3(BJ)": 7.33, "CCSD(T)": 7.4}, {"member": "TaCl4(OH)", "ωB97M-V": 11.28, "PBE0-D3(BJ)": 10.81, "r²SCAN-D4": 10.51, "B2GP-PLYP-D3(BJ)": 11.21, "CCSD(T)": 11.25}], "agreement": {"margin": 0.05, "all methods": {"on_each_member's_sign": {"agree": 5, "disagree": 0}, "on_each_pair's_order": {"agree": 9, "disagree": 0, "too_close_to_tell": 1}}, "PBE0-D3(BJ) against ωB97M-V": {"on_each_member's_sign": {"agree": 5, "disagree": 0}, "on_each_pair's_order": {"agree": 9, "disagree": 0, "too_close_to_tell": 1}, "mean_difference": -0.184, "mean_absolute_difference_as_percent_of_the_mean_size": 2.7, "mean_absolute_difference_in_changes_between_members_as_percent_of_their_mean_size": 14.5}, "r²SCAN-D4 against ωB97M-V": {"on_each_member's_sign": {"agree": 5, "disagree": 0}, "on_each_pair's_order": {"agree": 9, "disagree": 0, "too_close_to_tell": 1}, "mean_difference": -0.312, "mean_absolute_difference_as_percent_of_the_mean_size": 4.0, "mean_absolute_difference_in_changes_between_members_as_percent_of_their_mean_size": 20.4}, "B2GP-PLYP-D3(BJ) against ωB97M-V": {"on_each_member's_sign": {"agree": 5, "disagree": 0}, "on_each_pair's_order": {"agree": 9, "disagree": 0, "too_close_to_tell": 1}, "mean_difference": -0.15, "mean_absolute_difference_as_percent_of_the_mean_size": 1.8, "mean_absolute_difference_in_changes_between_members_as_percent_of_their_mean_size": 5.4}, "CCSD(T) against ωB97M-V": {"on_each_member's_sign": {"agree": 5, "disagree": 0}, "on_each_pair's_order": {"agree": 9, "disagree": 0, "too_close_to_tell": 1}, "mean_difference": -0.064, "mean_absolute_difference_as_percent_of_the_mean_size": 0.8, "mean_absolute_difference_in_changes_between_members_as_percent_of_their_mean_size": 5.4}}}, {"quantity": "the adiabatic ionisation energy, in eV", "methods_and_checks": ["Single points in PySCF, in a triple-zeta basis with diffuse functions (quadruple zeta for CCSD(T)), on ωB97X-D3(BJ) structures, with a shared spin–orbit shift and, unless the value is vertical, zero-point energy. A member may never have been made. Each ion has the lowest form that any start reached. Other isomers weren't searched for, and may lie lower. The check that follows covers only the members that are marked as within it. On 23 measured adiabatic ionisation energies of transition metals' compounds (small oxides, carbonyls, Cp compounds and three monofluorides), ωB97M-V is off by a mean of 0.22 eV (2.9%), which passes the limit of 5% that was set beforehand, as do its trends."], "members": [{"member": "Ta(OH)", "note": "In the reference determinant of CCSD(T), Ta(OH) is a mixture of spins (⟨S²⟩ is 2.20, against 2.00 for a pure triplet), which makes CCSD(T) and B2GP-PLYP-D3(BJ) less sure. The doublet of Ta(OH)⁺ lies too close to its quartet to be sure of its spin.", "ωB97M-V": 6.95, "PBE0-D3(BJ)": 6.66, "r²SCAN-D4": 6.55, "B2GP-PLYP-D3(BJ)": 6.78, "CCSD(T)": 6.95}, {"member": "TaCl(OH)", "note": "The methods disagree on the spin of TaCl(OH): the doublet is lower in ωB97M-V, by up to 0.12 eV. The relaxed TaCl(OH) is taken as the quartet in every method.", "ωB97M-V": 7.2, "PBE0-D3(BJ)": 7.27, "r²SCAN-D4": 7.22, "B2GP-PLYP-D3(BJ)": 7.21, "CCSD(T)": 7.32}, {"member": "TaCl2(OH)", "note": "The triplet of TaCl2(OH) lies too close to its singlet to be sure of its spin. In ωB97M-V, TaCl2(OH) is a mixture of spins (⟨S²⟩ is 0.32, against 0.00 for a pure singlet), and no energy is corrected for that.", "ωB97M-V": 7.26, "PBE0-D3(BJ)": 7.09, "r²SCAN-D4": 7.06, "B2GP-PLYP-D3(BJ)": 7.09, "CCSD(T)": 7.18}, {"member": "TaCl3(OH)", "ωB97M-V": 6.79, "PBE0-D3(BJ)": 6.69, "r²SCAN-D4": 6.61, "B2GP-PLYP-D3(BJ)": 6.59, "CCSD(T)": 6.69}, {"member": "TaCl4(OH)", "ωB97M-V": 10.02, "PBE0-D3(BJ)": 9.86, "r²SCAN-D4": 9.83, "B2GP-PLYP-D3(BJ)": 9.98, "CCSD(T)": 10.08}], "agreement": {"margin": 0.05, "all methods": {"on_each_member's_sign": {"agree": 5, "disagree": 0}, "on_each_pair's_order": {"agree": 8, "disagree": 2}}, "PBE0-D3(BJ) against ωB97M-V": {"on_each_member's_sign": {"agree": 5, "disagree": 0}, "on_each_pair's_order": {"agree": 8, "disagree": 1, "too_close_to_tell": 1}, "mean_difference": -0.13, "mean_absolute_difference_as_percent_of_the_mean_size": 2.1, "mean_absolute_difference_in_changes_between_members_as_percent_of_their_mean_size": 11.7}, "r²SCAN-D4 against ωB97M-V": {"on_each_member's_sign": {"agree": 5, "disagree": 0}, "on_each_pair's_order": {"agree": 8, "disagree": 2}, "mean_difference": -0.19, "mean_absolute_difference_as_percent_of_the_mean_size": 2.6, "mean_absolute_difference_in_changes_between_members_as_percent_of_their_mean_size": 12.7}, "B2GP-PLYP-D3(BJ) against ωB97M-V": {"on_each_member's_sign": {"agree": 5, "disagree": 0}, "on_each_pair's_order": {"agree": 9, "disagree": 1}, "mean_difference": -0.114, "mean_absolute_difference_as_percent_of_the_mean_size": 1.5, "mean_absolute_difference_in_changes_between_members_as_percent_of_their_mean_size": 8.1}, "CCSD(T) against ωB97M-V": {"on_each_member's_sign": {"agree": 5, "disagree": 0}, "on_each_pair's_order": {"agree": 9, "disagree": 1}, "mean_difference": 0.0, "mean_absolute_difference_as_percent_of_the_mean_size": 0.9, "mean_absolute_difference_in_changes_between_members_as_percent_of_their_mean_size": 8.6}}}, {"quantity": "the adiabatic electron affinity, in eV", "methods_and_checks": ["Single points in PySCF, in a triple-zeta basis with diffuse functions (quadruple zeta for CCSD(T)), on ωB97X-D3(BJ) structures, with a shared spin–orbit shift and, unless the value is vertical, zero-point energy. A member may never have been made. Each ion has the lowest form that any start reached. Other isomers weren't searched for, and may lie lower. The check that follows covers only the members that are marked as within it. On 36 measured adiabatic electron affinities of transition metals' compounds (mostly oxides and carbonyls, with only two halides), ωB97M-V is off by a mean of 0.20 eV (9.8%), which passes the limit of 12% that was set beforehand, as do its trends."], "members": [{"member": "Ta(OH)", "note": "In the reference determinant of CCSD(T), Ta(OH) is a mixture of spins (⟨S²⟩ is 2.20, against 2.00 for a pure triplet), which makes CCSD(T) and B2GP-PLYP-D3(BJ) less sure.", "ωB97M-V": 0.44, "PBE0-D3(BJ)": 0.59, "r²SCAN-D4": 0.69, "B2GP-PLYP-D3(BJ)": 0.44, "CCSD(T)": 0.49}, {"member": "TaCl(OH)", "note": "The methods disagree on the spin of TaCl(OH): the doublet is lower in ωB97M-V, by up to 0.12 eV. The relaxed TaCl(OH) is taken as the quartet in every method. The methods disagree on the spin of TaCl(OH)⁻: the singlet is lower in r²SCAN-D4, by up to 0.09 eV. The relaxed TaCl(OH)⁻ is taken as the triplet in every method.", "ωB97M-V": 1.23, "PBE0-D3(BJ)": 0.92, "r²SCAN-D4": 0.78, "B2GP-PLYP-D3(BJ)": 1.1, "CCSD(T)": 1.18}, {"member": "TaCl2(OH)", "note": "TaCl2(OH)⁻ has 1 new Ta–H contact at a bonding distance (2.27 Å). So this value isn't comparable with an intact ion's. The triplet of TaCl2(OH) lies too close to its singlet to be sure of its spin. In ωB97M-V, TaCl2(OH) is a mixture of spins (⟨S²⟩ is 0.32, against 0.00 for a pure singlet), and no energy is corrected for that.", "ωB97M-V": 0.88, "PBE0-D3(BJ)": 0.92, "r²SCAN-D4": 0.87, "B2GP-PLYP-D3(BJ)": 0.97, "CCSD(T)": 1.03}, {"member": "TaCl3(OH)", "note": "In ωB97M-V, TaCl3(OH)⁻ is a mixture of spins (⟨S²⟩ is 0.24, against 0.00 for a pure singlet), and no energy is corrected for that.", "ωB97M-V": 1.66, "PBE0-D3(BJ)": 1.44, "r²SCAN-D4": 1.46, "B2GP-PLYP-D3(BJ)": 1.53, "CCSD(T)": 1.73}, {"member": "TaCl4(OH)", "ωB97M-V": 2.45, "PBE0-D3(BJ)": 2.23, "r²SCAN-D4": 2.08, "B2GP-PLYP-D3(BJ)": 2.21, "CCSD(T)": 2.34}], "agreement": {"margin": 0.05, "all methods": {"on_each_member's_sign": {"agree": 5, "disagree": 0}, "on_each_pair's_order": {"agree": 9, "disagree": 1}}, "PBE0-D3(BJ) against ωB97M-V": {"on_each_member's_sign": {"agree": 5, "disagree": 0}, "on_each_pair's_order": {"agree": 9, "disagree": 0, "too_close_to_tell": 1}, "mean_difference": -0.112, "mean_absolute_difference_as_percent_of_the_mean_size": 14.1, "mean_absolute_difference_in_changes_between_members_as_percent_of_their_mean_size": 24.6}, "r²SCAN-D4 against ωB97M-V": {"on_each_member's_sign": {"agree": 5, "disagree": 0}, "on_each_pair's_order": {"agree": 9, "disagree": 1}, "mean_difference": -0.156, "mean_absolute_difference_as_percent_of_the_mean_size": 19.2, "mean_absolute_difference_in_changes_between_members_as_percent_of_their_mean_size": 36.7}, "B2GP-PLYP-D3(BJ) against ωB97M-V": {"on_each_member's_sign": {"agree": 5, "disagree": 0}, "on_each_pair's_order": {"agree": 10, "disagree": 0}, "mean_difference": -0.082, "mean_absolute_difference_as_percent_of_the_mean_size": 8.9, "mean_absolute_difference_in_changes_between_members_as_percent_of_their_mean_size": 16.5}, "CCSD(T) against ωB97M-V": {"on_each_member's_sign": {"agree": 5, "disagree": 0}, "on_each_pair's_order": {"agree": 10, "disagree": 0}, "mean_difference": 0.022, "mean_absolute_difference_as_percent_of_the_mean_size": 6.5, "mean_absolute_difference_in_changes_between_members_as_percent_of_their_mean_size": 13.3}}}, {"quantity": "the peak of the total cross section for ionisation by electrons, in Å²", "methods_and_checks": ["The binary-encounter-Bethe (BEB) model, on PySCF's Hartree–Fock orbitals with its threshold moved to DFT's ionisation energy, or on G₀W₀'s levels from ωB97X-D3(BJ). Both have core potentials beyond Ne. On 1 measured peak cross section of a transition metal's compound, BEB on Hartree–Fock's levels is off by 0.30 Å² (2.0%), but that is too few to judge."], "members": [{"member": "Ta(OH)", "note": "In the reference determinant of CCSD(T), Ta(OH) is a mixture of spins (⟨S²⟩ is 2.20, against 2.00 for a pure triplet), which makes CCSD(T) and B2GP-PLYP-D3(BJ) less sure.", "BEB on Hartree–Fock's levels": 7.76, "BEB on G₀W₀'s levels": 9.46}, {"member": "TaCl(OH)", "note": "The methods disagree on the spin of TaCl(OH): the doublet is lower in ωB97M-V, by up to 0.12 eV. The relaxed TaCl(OH) is taken as the quartet in every method.", "BEB on Hartree–Fock's levels": 10.5, "BEB on G₀W₀'s levels": 11.6}, {"member": "TaCl2(OH)", "note": "The triplet of TaCl2(OH) lies too close to its singlet to be sure of its spin. In ωB97M-V, TaCl2(OH) is a mixture of spins (⟨S²⟩ is 0.32, against 0.00 for a pure singlet), and no energy is corrected for that.", "BEB on Hartree–Fock's levels": 12.8, "BEB on G₀W₀'s levels": 14.3}, {"member": "TaCl3(OH)", "BEB on Hartree–Fock's levels": 14.7, "BEB on G₀W₀'s levels": 17.0}, {"member": "TaCl4(OH)", "BEB on Hartree–Fock's levels": 16.8, "BEB on G₀W₀'s levels": 19.6}], "agreement": {"BEB on G₀W₀'s levels against BEB on Hartree–Fock's levels": {"on_each_member's_sign": {"agree": 5, "disagree": 0}, "on_each_pair's_order": {"agree": 10, "disagree": 0}, "mean_difference": 1.88, "mean_absolute_difference_as_percent_of_the_mean_size": 15.0, "mean_absolute_difference_in_changes_between_members_as_percent_of_their_mean_size": 18.9}}}, {"quantity": "the mean static electronic polarisability, in Å³", "methods_and_checks": ["ωB97M-V without its VV10 term, in PySCF, with all electrons in x2c-TZVPPall and diffuse functions. The polarisability is the electronic part alone, from the dipole in small static fields. The check that follows covers only the members that are marked as within it. On 16 measured polarisabilities (of hydrides, halides, three metallocenes and OsO4), ωB97M-V is off by a mean of 0.31 Å³ (3.6%), which passes the limit of 6% that was set beforehand, as do its trends."], "members": [{"member": "Ta(OH)", "note": "In the reference determinant of CCSD(T), Ta(OH) is a mixture of spins (⟨S²⟩ is 2.20, against 2.00 for a pure triplet), which makes CCSD(T) and B2GP-PLYP-D3(BJ) less sure.", "ωB97M-V": 12.4}, {"member": "TaCl(OH)", "note": "The methods disagree on the spin of TaCl(OH): the doublet is lower in ωB97M-V, by up to 0.12 eV. The relaxed TaCl(OH) is taken as the quartet in every method.", "ωB97M-V": 10.2}, {"member": "TaCl2(OH)", "note": "The triplet of TaCl2(OH) lies too close to its singlet to be sure of its spin. In ωB97M-V, TaCl2(OH) is a mixture of spins (⟨S²⟩ is 0.32, against 0.00 for a pure singlet), and no energy is corrected for that.", "ωB97M-V": 11.9}, {"member": "TaCl3(OH)", "ωB97M-V": 13.3}, {"member": "TaCl4(OH)", "ωB97M-V": 15.7}]}]}